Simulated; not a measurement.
{"material": "Ti on H-terminated diamond(001)", "family": "contacts to diamond", "design": {"semiconductor": "diamond", "face": "(001)", "contact": "Ti", "termination": "H"}, "name": "Ti on H-terminated diamond(001)", "semiconductor": "diamond", "semiconductor_face": "(001)", "contact": "Ti", "contact_structure": "hcp", "contact_space_group": "P6_3/mmc", "spin": "none, so any magnetic order is left out", "terminating_element": "H", "segregated_element": null, "method": "Periodic cells of alternating semiconductor and contact, each with two interfaces and its own orientation of the contact, which takes the strain. The learned potential PET-MAD chose each cell's endings and arrangement. Our DFT code then relaxed all but the semiconductor's middle in r²SCAN (PAW, 480 eV). The shape in which cell 2 was searched couldn't hold the diamond's dimers in straight rows, so after its relaxation it was doubled, its dimers were aligned, and the potential and then r²SCAN relaxed it again, on the same k-points. A barrier joins r²SCAN's Fermi level to the bulk's HSE06 band edges through the electrostatic potential in that middle, with spin–orbit coupling in the valence edge. It and the interface energy are means of the cell's two interfaces. The interface energy is against the bulk semiconductor and the strained contact, whose strain energy is the learned potential's, at the chemical potentials given, which are in the middle of any range that is left free, and against the pure element for any added atoms. That with no reservoir has each cell at the potentials that favour it least, of those that the two crystals allow. A relaxation has settled once its forces are under 0.12 eV/Å and the next step promises under 0.03 eV, or once they are under 0.35 eV/Å and two steps have gained under 0.03 eV.", "check_against_measurements": {"summary": "This method failed its comparison with measurements on such contacts. Against published hole barriers of 38 contacts on bare or terminated diamond, it was 0.62 eV off (root mean square), and 0.31 eV too high on average. The difference between two contacts or terminations was 0.66 eV off, which ties with the 0.67 eV of predicting none. Compounds and interface energies are unchecked. That comparison came before terminated faces were made to keep their order, and a rerun of most of those cases was no better. The calculated gap is 5.30 eV, against a measured 5.47 (as quoted by Baumann and Nemanich, Journal of Applied Physics 83, 2072, 1998). So these values are this method's, and aren't known to be a real contact's.", "properties": {}}, "notes": ["every interface is clean and at 0 K; the search lets the outer 3 to 4 Å of each crystal mix, which for a reactive metal can take up most or all of the contact, as that may be only 11 Å thick", "the search is short and can miss the lowest arrangement, and the barriers have no image lowering or band bending", "the k-mesh is shifted to leave out the zone's centre, so states at a band's very edge aren't sampled; a negative barrier means that the Fermi level lies in the band, and its size is rough", "VASP supplied the band edges' small steps from the k-mesh to the true extrema, and the spin–orbit shift", "each face has one terminating atom for each of its outer atoms, and the search favoured arrangements that keep that layer on it under the contact"], "caution": "Some of these results are doubtful; see the notes after them.", "electron_barrier_eV": 4.86, "hole_barrier_eV": 0.44, "hse06_band_gap_eV": 5.3, "interface_energy_J_per_m2": 2.32, "interface_energy_with_no_reservoir_J_per_m2": 2.32, "values_are": "means over the cells", "cells_without_a_result": 0, "barrier_standard_error_eV": 0.1, "barrier_standard_error_is": "from the 0.14 eV by which such a contact's cells usually scatter", "chemical_potentials_against_the_elements_eV": {"C": 0.0, "Ti": 0.0}, "cells": [{"contact_face": "(0001)", "contact_strains_percent": [-0.9, -2.0], "area_angstrom2": 50.7, "formula": "C160H16Ti42", "electron_barrier_eV": 4.87, "hole_barrier_eV": 0.42, "interface_energy_J_per_m2": 2.36, "k_mesh": [6, 4, 1], "largest_force_eV_per_angstrom": 0.25, "relaxation_settled": true, "thickest_mixed_layer_angstrom": 0.0, "contact_atoms": 42, "contact_atoms_over_3.6_angstrom_from_the_semiconductors": 42, "structure_from_the_learned_potential": {"lattice_angstrom": [[-5.035, 0.0, 0.0], [-2.518, -10.071, 0.0], [1.788, -0.123, 36.683]], "species": ["Ti", "Ti", "Ti", "Ti", "Ti", "Ti", "Ti", "Ti", "Ti", "Ti", "Ti", "Ti", "Ti", "Ti", "H", "H", "H", "H", "H", "H", "H", "H", "C", "C", "C", "C", "C", "C", "C", "C", "C", "C", "C", "C", "C", "C", "C", "C", "C", "C", "C", "C", "C", "C", "C", "C", "C", "C", "C", "C", "C", "C", "C", "C", "C", "C", "C", "C", "C", "C", "C", "C", "C", "C", "C", "C", "C", "C", "C", "C", "C", "C", "C", "C", "C", "C", "C", "C", "C", "C", "C", "C", "C", "C", "C", "C", "C", "C", "C", "C", "C", "C", "C", "C", "C", "C", "C", "C", "C", "C", "C", "C", "C", "C", "C", "C", "C", "C", "C", "C", "C", "C", "C", "C", "C", "C", "C", "C", "C", "C", "C", "C", "C", "C", "C", "C", "C", "C", "C", "C", "C", "C", "C", "C", "C", "C", "C", "C", "C", "C", "C", "C", "C", "C", "C", "C", "C", "C", "C", "C", "C", "C", "C", "C", "C", "C", "C", "C", "C", "C", "C", "C", "C", "C", "C", "C", "C", "C", "C", "C", "C", "C", "C", "C", "C", "C", "C", "C", "C", "C", "C", "C", "H", "H", "H", "H", "H", "H", "H", "H", "Ti", "Ti", "Ti", "Ti", "Ti", "Ti", "Ti", "Ti", "Ti", "Ti", "Ti", "Ti", "Ti", "Ti", "Ti", "Ti", "Ti", "Ti", "Ti", "Ti", "Ti", "Ti", "Ti", "Ti", "Ti", "Ti", "Ti", "Ti"], "cartesian_positions_angstrom": [[-2.95, -6.284, -14.398], [-2.951, -0.527, -14.385], [-5.471, -1.971, -14.384], [-5.473, -7.723, -14.382], [-2.951, -3.407, -14.383], [-5.47, -4.848, -14.377], [-2.949, -9.166, -14.378], [-3.815, -1.965, -12.18], [-3.811, -7.709, -12.192], [-6.344, -6.289, -12.166], [-3.806, -4.855, -12.188], [-1.299, -0.534, -12.172], [-6.328, -9.166, -12.169], [-1.298, -3.404, -12.171], [-3.775, -7.566, -8.953], [-3.776, -5.007, -8.951], [-3.78, -10.036, -8.951], [-1.254, -2.536, -8.947], [-6.3, -10.053, -8.955], [-6.295, -7.58, -8.947], [-1.252, -5.0, -8.951], [-3.768, -2.539, -8.946], [-3.777, -4.58, -7.941], [-1.256, -2.966, -7.938], [-3.771, -9.613, -7.941], [-3.774, -7.996, -7.945], [-6.293, -8.009, -7.939], [-6.292, -9.624, -7.948], [-1.255, -4.579, -7.94], [-3.771, -2.966, -7.938], [-2.516, -4.94, -7.133], [-5.034, -4.94, -7.13], [-2.517, -7.646, -7.134], [-2.512, -9.979, -7.132], [-5.033, -7.65, -7.132], [-2.514, -2.609, -7.126], [-5.03, -2.612, -7.129], [-5.033, -9.972, -7.134], [-2.52, -1.252, -6.315], [-5.037, -1.259, -6.314], [-5.037, -6.293, -6.316], [-2.517, -6.294, -6.315], [-2.517, -3.777, -6.139], [-2.519, -8.814, -6.146], [-5.031, -3.777, -6.14], [-5.032, -8.814, -6.142], [-1.26, -1.26, -5.386], [-3.777, -6.295, -5.388], [-3.778, -1.258, -5.388], [-6.294, -6.299, -5.388], [-3.774, -3.777, -5.291], [-6.295, -8.811, -5.297], [-3.775, -8.811, -5.293], [-1.257, -3.78, -5.293], [-3.777, -2.508, -4.447], [-3.776, -5.046, -4.448], [-6.295, -5.05, -4.449], [-1.258, -2.511, -4.447], [-1.258, -0.008, -4.448], [-6.293, -7.545, -4.448], [-3.778, -7.545, -4.451], [-3.776, -0.007, -4.448], [-5.036, -10.071, -3.561], [-5.036, -7.553, -3.561], [-5.036, -5.036, -3.561], [-2.518, -10.071, -3.561], [-2.518, -7.553, -3.561], [-2.518, -5.036, -3.561], [-2.518, -2.518, -3.561], [-5.036, -2.518, -3.561], [-5.036, -8.812, -2.67], [-5.036, -6.294, -2.67], [-5.036, -3.777, -2.67], [-2.518, -8.812, -2.67], [-2.518, -6.294, -2.67], [-2.518, -3.777, -2.67], [-2.518, -1.259, -2.67], [-5.036, -1.259, -2.67], [-1.259, -1.259, -1.78], [-3.777, -8.812, -1.78], [-3.777, -6.294, -1.78], [-3.777, -1.259, -1.78], [-6.294, -8.812, -1.78], [-6.294, -6.294, -1.78], [-1.259, -3.777, -1.78], [-3.777, -3.777, -1.78], [-3.777, -10.071, -0.89], [-3.777, -7.553, -0.89], [-3.777, -5.036, -0.89], [-3.777, 0.0, -0.89], [-6.294, -7.553, -0.89], [-6.294, -5.036, -0.89], [-1.259, -2.518, -0.89], [-3.777, -2.518, -0.89], [-5.036, -2.518, 0.0], [-2.518, -10.071, 0.0], [-2.518, -7.553, 0.0], [-2.518, -2.518, 0.0], [-5.036, -10.071, 0.0], [-5.036, -7.553, 0.0], [-5.036, -5.036, 0.0], [-2.518, -5.036, 0.0], [-5.036, -1.259, 0.89], [-2.518, -8.812, 0.89], [-2.518, -6.294, 0.89], [-2.518, -1.259, 0.89], [-5.036, -8.812, 0.89], [-5.036, -6.294, 0.89], [-5.036, -3.777, 0.89], [-2.518, -3.777, 0.89], [-3.777, -3.777, 1.78], [-3.777, -1.259, 1.78], [-6.294, -8.812, 1.78], [-1.259, -3.777, 1.78], [-1.259, -1.259, 1.78], [-3.777, -8.812, 1.78], [-3.777, -6.294, 1.78], [-6.294, -6.294, 1.78], [-3.777, -2.518, 2.67], [-6.294, -10.071, 2.67], [-6.294, -7.553, 2.67], [-1.259, -2.518, 2.67], [-3.777, -10.071, 2.67], [-3.777, -7.553, 2.67], [-3.777, -5.036, 2.67], [-1.259, -5.036, 2.67], [-2.518, -5.036, 3.561], [-2.518, -2.518, 3.561], [-5.036, -10.071, 3.561], [-5.036, -5.036, 3.561], [-5.036, -2.518, 3.561], [-2.518, -10.071, 3.561], [-2.518, -7.553, 3.561], [-5.036, -7.553, 3.561], [-5.035, -1.246, 4.448], [-5.031, -6.279, 4.451], [-5.032, -3.79, 4.449], [-2.521, -3.791, 4.451], [-2.516, -6.28, 4.451], [-2.519, -1.247, 4.449], [-5.031, -8.825, 4.446], [-2.514, -8.825, 4.447], [-1.26, -1.249, 5.339], [-3.778, -3.796, 5.345], [-6.291, -6.275, 5.34], [-1.257, -3.793, 5.332], [-3.773, -6.282, 5.341], [-3.777, -1.244, 5.338], [-6.292, -8.819, 5.336], [-3.772, -8.824, 5.337], [-1.261, -2.523, 6.176], [-6.291, -7.547, 6.178], [-3.776, -7.556, 6.181], [-3.778, -2.517, 6.176], [-1.259, -0.0, 6.279], [-3.776, 0.004, 6.277], [-3.774, -5.042, 6.288], [-1.256, -5.031, 6.285], [-5.035, -7.549, 7.031], [-2.519, -2.514, 7.028], [-5.036, -2.516, 7.027], [-2.514, -7.552, 7.027], [-5.037, -10.071, 7.208], [-0.002, 0.003, 7.206], [-2.515, -5.036, 7.216], [-5.035, -5.031, 7.219], [-5.034, -8.719, 8.018], [-2.521, -6.392, 8.022], [-2.518, -1.352, 8.022], [-2.518, -8.715, 8.018], [-2.516, -3.676, 8.02], [-5.034, -6.389, 8.025], [-5.039, -3.672, 8.025], [-5.035, -1.351, 8.018], [-1.258, -1.709, 8.829], [-6.294, -8.36, 8.826], [-3.776, -6.749, 8.836], [-1.263, -3.322, 8.836], [-3.775, -8.361, 8.83], [-6.296, -6.748, 8.828], [-3.776, -3.318, 8.83], [-3.776, -1.704, 8.83], [-1.262, -1.275, 9.836], [-6.29, -8.792, 9.834], [-3.776, -6.321, 9.845], [-1.258, -3.754, 9.845], [-3.779, -8.797, 9.837], [-3.775, -1.266, 9.836], [-3.783, -3.746, 9.838], [-6.296, -6.319, 9.838], [-3.706, -7.856, 12.902], [-3.706, -2.093, 12.902], [-1.191, -3.547, 12.926], [-6.226, -6.404, 12.931], [-6.218, -9.296, 12.938], [-3.694, -4.976, 12.933], [-1.181, -0.655, 12.94], [-4.562, -3.523, 15.123], [-2.049, -2.092, 15.123], [-2.049, -7.843, 15.123], [-4.56, -6.41, 15.126], [-4.555, -9.276, 15.133], [-4.554, -0.657, 15.135], [-2.038, -4.966, 15.142], [-3.69, -7.842, 17.546], [-6.209, -6.408, 17.55], [-3.697, -4.965, 17.548], [-1.176, -0.65, 17.549], [-6.211, -9.282, 17.549], [-1.172, -3.524, 17.549], [-3.69, -2.092, 17.547], [-2.03, -7.846, 19.877], [-4.543, -6.403, 19.877], [-2.032, -4.963, 19.875], [-4.546, -0.65, 19.877], [-4.549, -9.28, 19.879], [-4.548, -3.528, 19.88], [-2.028, -2.087, 19.877]]}, "structure_relaxed_in_r2scan": {"lattice_angstrom": [[-5.035, 0.0, 0.0], [-2.518, -10.071, 0.0], [1.777, -0.122, 36.627]], "species": ["Ti", "Ti", "Ti", "Ti", "Ti", "Ti", "Ti", "Ti", "Ti", "Ti", "Ti", "Ti", "Ti", "Ti", "H", "H", "H", "H", "H", "H", "H", "H", "C", "C", "C", "C", "C", "C", "C", "C", "C", "C", "C", "C", "C", "C", "C", "C", "C", "C", "C", "C", "C", "C", "C", "C", "C", "C", "C", "C", "C", "C", "C", "C", "C", "C", "C", "C", "C", "C", "C", "C", "C", "C", "C", "C", "C", "C", "C", "C", "C", "C", "C", "C", "C", "C", "C", "C", "C", "C", "C", "C", "C", "C", "C", "C", "C", "C", "C", "C", "C", "C", "C", "C", "C", "C", "C", "C", "C", "C", "C", "C", "C", "C", "C", "C", "C", "C", "C", "C", "C", "C", "C", "C", "C", "C", "C", "C", "C", "C", "C", "C", "C", "C", "C", "C", "C", "C", "C", "C", "C", "C", "C", "C", "C", "C", "C", "C", "C", "C", "C", "C", "C", "C", "C", "C", "C", "C", "C", "C", "C", "C", "C", "C", "C", "C", "C", "C", "C", "C", "C", "C", "C", "C", "C", "C", "C", "C", "C", "C", "C", "C", "C", "C", "C", "C", "C", "C", "C", "C", "C", "C", "H", "H", "H", "H", "H", "H", "H", "H", "Ti", "Ti", "Ti", "Ti", "Ti", "Ti", "Ti", "Ti", "Ti", "Ti", "Ti", "Ti", "Ti", "Ti", "Ti", "Ti", "Ti", "Ti", "Ti", "Ti", "Ti", "Ti", "Ti", "Ti", "Ti", "Ti", "Ti", "Ti"], "cartesian_positions_angstrom": [[-2.953, -6.28, -14.379], [-2.953, -0.52, -14.37], [-5.474, -1.969, -14.372], [-5.474, -7.723, -14.363], [-2.951, -3.405, -14.368], [-5.471, -4.842, -14.36], [-2.948, -9.162, -14.363], [-3.816, -1.971, -12.196], [-3.813, -7.724, -12.188], [-6.341, -6.291, -12.19], [-3.812, -4.857, -12.186], [-1.298, -0.539, -12.191], [-6.332, -9.17, -12.169], [-1.3, -3.408, -12.175], [-3.775, -7.567, -8.951], [-3.777, -5.024, -8.95], [-3.771, -10.05, -8.953], [-1.26, -2.542, -8.942], [-6.291, -10.052, -8.946], [-6.293, -7.569, -8.958], [-1.26, -5.022, -8.953], [-3.778, -2.543, -8.943], [-3.776, -4.593, -7.942], [-1.26, -2.973, -7.934], [-3.776, -9.624, -7.943], [-3.776, -8.001, -7.944], [-6.294, -7.997, -7.949], [-6.294, -9.62, -7.939], [-1.259, -4.594, -7.944], [-3.777, -2.971, -7.934], [-2.516, -4.949, -7.134], [-5.036, -4.948, -7.132], [-2.517, -7.645, -7.136], [-2.519, -9.98, -7.131], [-5.036, -7.647, -7.136], [-2.518, -2.609, -7.128], [-5.036, -2.608, -7.127], [-5.036, -9.98, -7.132], [-2.515, -1.258, -6.32], [-5.034, -1.257, -6.319], [-5.035, -6.299, -6.323], [-2.518, -6.298, -6.321], [-2.518, -3.781, -6.144], [-2.517, -8.81, -6.145], [-5.036, -3.78, -6.142], [-5.036, -8.812, -6.143], [-1.258, -1.259, -5.391], [-3.777, -6.295, -5.393], [-3.774, -1.258, -5.392], [-6.294, -6.295, -5.393], [-3.777, -3.777, -5.292], [-6.294, -8.811, -5.294], [-3.776, -8.812, -5.293], [-1.26, -3.779, -5.294], [-3.776, -2.508, -4.45], [-3.776, -5.047, -4.45], [-6.295, -5.047, -4.45], [-1.259, -2.51, -4.45], [-1.259, -0.01, -4.449], [-6.294, -7.544, -4.45], [-3.776, -7.543, -4.451], [-3.776, -0.007, -4.45], [-5.036, -10.071, -3.561], [-5.036, -7.553, -3.561], [-5.036, -5.036, -3.561], [-2.518, -10.071, -3.561], [-2.518, -7.553, -3.561], [-2.518, -5.036, -3.561], [-2.518, -2.518, -3.561], [-5.036, -2.518, -3.561], [-5.036, -8.812, -2.67], [-5.036, -6.294, -2.67], [-5.036, -3.777, -2.67], [-2.518, -8.812, -2.67], [-2.518, -6.294, -2.67], [-2.518, -3.777, -2.67], [-2.518, -1.259, -2.67], [-5.036, -1.259, -2.67], [-1.259, -1.259, -1.78], [-3.777, -8.812, -1.78], [-3.777, -6.294, -1.78], [-3.777, -1.259, -1.78], [-6.294, -8.812, -1.78], [-6.294, -6.294, -1.78], [-1.259, -3.777, -1.78], [-3.777, -3.777, -1.78], [-3.777, -10.071, -0.89], [-3.777, -7.553, -0.89], [-3.777, -5.036, -0.89], [-3.777, 0.0, -0.89], [-6.294, -7.553, -0.89], [-6.294, -5.036, -0.89], [-1.259, -2.518, -0.89], [-3.777, -2.518, -0.89], [-5.036, -2.518, 0.0], [-2.518, -10.071, 0.0], [-2.518, -7.553, 0.0], [-2.518, -2.518, 0.0], [-5.036, -10.071, 0.0], [-5.036, -7.553, 0.0], [-5.036, -5.036, 0.0], [-2.518, -5.036, 0.0], [-5.036, -1.259, 0.89], [-2.518, -8.812, 0.89], [-2.518, -6.294, 0.89], [-2.518, -1.259, 0.89], [-5.036, -8.812, 0.89], [-5.036, -6.294, 0.89], [-5.036, -3.777, 0.89], [-2.518, -3.777, 0.89], [-3.777, -3.777, 1.78], [-3.777, -1.259, 1.78], [-6.294, -8.812, 1.78], [-1.259, -3.777, 1.78], [-1.259, -1.259, 1.78], [-3.777, -8.812, 1.78], [-3.777, -6.294, 1.78], [-6.294, -6.294, 1.78], [-3.777, -2.518, 2.67], [-6.294, -10.071, 2.67], [-6.294, -7.553, 2.67], [-1.259, -2.518, 2.67], [-3.777, -10.071, 2.67], [-3.777, -7.553, 2.67], [-3.777, -5.036, 2.67], [-1.259, -5.036, 2.67], [-2.518, -5.036, 3.561], [-2.518, -2.518, 3.561], [-5.036, -10.071, 3.561], [-5.036, -5.036, 3.561], [-5.036, -2.518, 3.561], [-2.518, -10.071, 3.561], [-2.518, -7.553, 3.561], [-5.036, -7.553, 3.561], [-5.035, -1.246, 4.452], [-5.034, -6.28, 4.451], [-5.036, -3.791, 4.45], [-2.519, -3.791, 4.45], [-2.516, -6.28, 4.451], [-2.519, -1.245, 4.452], [-5.034, -8.826, 4.452], [-2.517, -8.825, 4.452], [-1.259, -1.249, 5.339], [-3.777, -3.79, 5.34], [-6.293, -6.279, 5.341], [-1.259, -3.792, 5.34], [-3.775, -6.281, 5.34], [-3.777, -1.248, 5.341], [-6.294, -8.824, 5.339], [-3.775, -8.824, 5.342], [-1.259, -2.52, 6.181], [-6.291, -7.552, 6.18], [-3.774, -7.552, 6.181], [-3.776, -2.52, 6.182], [-1.258, -0.003, 6.282], [-3.775, 0.001, 6.281], [-3.777, -5.035, 6.285], [-1.259, -5.035, 6.288], [-5.033, -7.553, 7.033], [-2.517, -2.517, 7.034], [-5.036, -2.518, 7.034], [-2.515, -7.553, 7.031], [-5.035, -10.069, 7.21], [0.001, 0.002, 7.209], [-2.519, -5.039, 7.214], [-5.036, -5.037, 7.215], [-5.036, -8.723, 8.02], [-2.518, -6.386, 8.024], [-2.519, -1.346, 8.019], [-2.518, -8.722, 8.021], [-2.516, -3.689, 8.02], [-5.034, -6.385, 8.024], [-5.036, -3.687, 8.021], [-5.034, -1.345, 8.018], [-1.257, -1.709, 8.823], [-6.294, -8.365, 8.83], [-3.776, -6.742, 8.835], [-1.259, -3.331, 8.83], [-3.777, -8.362, 8.828], [-6.293, -6.744, 8.831], [-3.775, -3.326, 8.826], [-3.777, -1.705, 8.828], [-1.255, -1.282, 9.833], [-6.297, -8.793, 9.839], [-3.778, -6.316, 9.846], [-1.258, -3.766, 9.837], [-3.776, -8.794, 9.836], [-3.778, -1.269, 9.834], [-3.774, -3.751, 9.837], [-6.293, -6.312, 9.839], [-3.695, -7.842, 12.931], [-3.696, -2.08, 12.943], [-1.181, -3.53, 12.956], [-6.216, -6.395, 12.962], [-6.211, -9.281, 12.968], [-3.687, -4.962, 12.969], [-1.174, -0.643, 12.967], [-4.558, -3.526, 15.135], [-2.048, -2.096, 15.136], [-2.051, -7.846, 15.134], [-4.556, -6.418, 15.135], [-4.551, -9.278, 15.142], [-4.55, -0.663, 15.146], [-2.032, -4.97, 15.154], [-3.691, -7.844, 17.549], [-6.21, -6.41, 17.548], [-3.698, -4.968, 17.546], [-1.178, -0.652, 17.546], [-6.212, -9.284, 17.546], [-1.174, -3.526, 17.549], [-3.692, -2.094, 17.55], [-2.038, -7.85, 19.855], [-4.553, -6.406, 19.854], [-2.042, -4.968, 19.852], [-4.557, -0.652, 19.853], [-4.558, -9.285, 19.854], [-4.556, -3.534, 19.855], [-2.036, -2.089, 19.854]]}}, {"contact_face": "(0001)", "contact_strains_percent": [2.9, -0.9], "area_angstrom2": 76.1, "formula": "C264H24Ti70", "electron_barrier_eV": 4.84, "hole_barrier_eV": 0.46, "interface_energy_J_per_m2": 2.27, "k_mesh": [6, 2, 1], "largest_force_eV_per_angstrom": 0.253, "relaxation_settled": true, "thickest_mixed_layer_angstrom": 0.0, "contact_atoms": 70, "contact_atoms_over_3.6_angstrom_from_the_semiconductors": 70, "structure_from_the_learned_potential": {"lattice_angstrom": [[-5.035, 0.0, 0.0], [-5.035, -15.106, 0.0], [2.638, 2.719, 40.409]], "species": ["Ti", "Ti", "Ti", "Ti", "Ti", "Ti", "Ti", "Ti", "Ti", "Ti", "H", "H", "H", "H", "H", "H", "C", "C", "C", "C", "C", "C", "C", "C", "C", "C", "C", "C", "C", "C", "C", "C", "C", "C", "C", "C", "C", "C", "C", "C", "C", "C", "C", "C", "C", "C", "C", "C", "C", "C", "C", "C", "C", "C", "C", "C", "C", "C", "C", "C", "C", "C", "C", "C", "C", "C", "C", "C", "C", "C", "C", "C", "C", "C", "C", "C", "C", "C", "C", "C", "C", "C", "C", "C", "C", "C", "C", "C", "C", "C", "C", "C", "C", "C", "C", "C", "C", "C", "C", "C", "C", "C", "C", "C", "C", "C", "C", "C", "C", "C", "C", "C", "C", "C", "C", "C", "C", "C", "C", "C", "C", "C", "C", "C", "C", "C", "C", "C", "C", "C", "C", "C", "C", "C", "C", "C", "C", "C", "C", "C", "C", "C", "C", "C", "C", "C", "C", "C", "H", "H", "H", "H", "H", "H", "Ti", "Ti", "Ti", "Ti", "Ti", "Ti", "Ti", "Ti", "Ti", "Ti", "Ti", "Ti", "Ti", "Ti", "Ti", "Ti", "Ti", "Ti", "Ti", "Ti", "Ti", "Ti", "Ti", "Ti", "Ti", "Ti", "Ti", "Ti", "Ti", "Ti", "Ti", "Ti", "Ti", "Ti", "Ti", "H", "H", "H", "H", "H", "H", "C", "C", "C", "C", "C", "C", "C", "C", "C", "C", "C", "C", "C", "C", "C", "C", "C", "C", "C", "C", "C", "C", "C", "C", "C", "C", "C", "C", "C", "C", "C", "C", "C", "C", "C", "C", "C", "C", "C", "C", "C", "C", "C", "C", "C", "C", "C", "C", "C", "C", "C", "C", "C", "C", "C", "C", "C", "C", "C", "C", "C", "C", "C", "C", "C", "C", "C", "C", "C", "C", "C", "C", "C", "C", "C", "C", "C", "C", "C", "C", "C", "C", "C", "C", "C", "C", "C", "C", "C", "C", "C", "C", "C", "C", "C", "C", "C", "C", "C", "C", "C", "C", "C", "C", "C", "C", "C", "C", "C", "C", "C", "C", "C", "C", "C", "C", "C", "C", "C", "C", "C", "C", "C", "C", "C", "C", "C", "C", "C", "C", "C", "C", "H", "H", "H", "H", "H", "H", "Ti", "Ti", "Ti", "Ti", "Ti", "Ti", "Ti", "Ti", "Ti", "Ti", "Ti", "Ti", "Ti", "Ti", "Ti", "Ti", "Ti", "Ti", "Ti", "Ti", "Ti", "Ti", "Ti", "Ti", "Ti"], "cartesian_positions_angstrom": [[-2.028, 0.037, -15.138], [-2.022, -2.99, -15.136], [-4.541, -4.485, -15.148], [-7.05, -6.011, -15.129], [-4.535, -1.467, -15.139], [-3.76, 0.029, -12.955], [-3.76, -2.993, -12.973], [-3.769, -6.016, -12.989], [-6.261, -4.503, -12.964], [-1.236, -1.48, -12.976], [-6.301, -3.774, -9.84], [-6.31, -6.289, -9.835], [-3.752, -3.775, -9.832], [-3.748, -6.299, -9.832], [-1.26, -1.259, -9.831], [-3.768, -1.258, -9.829], [-6.733, -3.777, -8.832], [-6.737, -6.296, -8.825], [-3.319, -3.777, -8.824], [-3.32, -6.299, -8.822], [-1.708, -1.26, -8.828], [-3.32, -1.258, -8.827], [-6.38, -5.036, -8.019], [-3.678, -5.038, -8.017], [-3.678, -7.558, -8.015], [-1.348, -2.517, -8.02], [-6.383, -7.555, -8.014], [-3.678, -2.516, -8.019], [-2.516, 0.004, -7.028], [-2.513, -2.52, -7.028], [-2.51, -5.035, -7.03], [-5.03, -5.042, -7.208], [-2.513, -7.556, -7.023], [-5.031, -2.518, -7.21], [-2.516, -1.259, -6.172], [-2.515, -3.779, -6.183], [-5.028, -6.293, -6.277], [-2.512, -6.294, -6.178], [-5.035, -3.773, -6.284], [-5.034, -1.262, -6.279], [-1.24, -1.258, -5.338], [-6.274, -6.296, -5.338], [-3.792, -1.258, -5.338], [-3.79, -3.776, -5.342], [-3.784, -6.295, -5.336], [-1.243, -3.778, -5.341], [-3.79, -7.554, -4.449], [-3.792, -2.517, -4.45], [-3.792, -5.035, -4.45], [-6.281, -7.554, -4.448], [-6.278, -5.036, -4.45], [-1.243, -2.518, -4.45], [-5.036, -5.036, -3.561], [-5.036, -2.518, -3.561], [-2.518, -5.036, -3.561], [-2.518, -2.518, -3.561], [-2.518, 0.0, -3.561], [0.0, 0.0, -3.561], [-5.036, -3.777, -2.67], [-5.036, -1.259, -2.67], [-2.518, -3.777, -2.67], [-2.518, -1.259, -2.67], [-5.036, -6.294, -2.67], [-2.518, -6.294, -2.67], [-3.777, -6.294, -1.78], [-3.777, -3.777, -1.78], [-6.294, -6.294, -1.78], [-6.294, -3.777, -1.78], [-1.259, -1.259, -1.78], [-3.777, -1.259, -1.78], [-3.777, -5.036, -0.89], [-3.777, -2.518, -0.89], [-6.294, -5.036, -0.89], [-1.259, -2.518, -0.89], [-1.259, 0.0, -0.89], [-3.777, 0.0, -0.89], [-2.518, -7.553, 0.0], [-2.518, -5.036, 0.0], [-5.036, -7.553, 0.0], [-5.036, -5.036, 0.0], [-5.036, -2.518, 0.0], [-2.518, -2.518, 0.0], [-2.518, -6.294, 0.89], [-2.518, -3.777, 0.89], [-5.036, -6.294, 0.89], [-5.036, -3.777, 0.89], [-5.036, -1.259, 0.89], [-2.518, -1.259, 0.89], [-3.777, -1.259, 1.78], [-6.294, -6.294, 1.78], [-1.259, -1.259, 1.78], [-3.777, -6.294, 1.78], [-3.777, -3.777, 1.78], [-1.259, -3.777, 1.78], [-6.294, -7.553, 2.67], [-6.294, -5.036, 2.67], [-3.777, -7.553, 2.67], [-3.777, -5.036, 2.67], [-3.777, -2.518, 2.67], [-1.259, -2.518, 2.67], [-2.518, -2.518, 3.561], [-5.036, -7.553, 3.561], [-5.036, -2.518, 3.561], [-2.518, -7.553, 3.561], [-2.518, -5.036, 3.561], [-5.036, -5.036, 3.561], [-5.036, -1.259, 4.441], [-2.519, -1.26, 4.454], [-5.035, -3.777, 4.444], [-5.039, -6.294, 4.446], [-2.52, -6.293, 4.458], [-2.517, -3.774, 4.457], [-3.791, -1.261, 5.337], [-1.246, -1.26, 5.337], [-3.794, -6.296, 5.338], [-3.79, -3.78, 5.338], [-1.244, -3.778, 5.339], [-6.283, -6.296, 5.339], [-1.246, 0.001, 6.225], [-3.795, -2.521, 6.228], [-3.793, -5.039, 6.226], [-1.243, -2.519, 6.229], [-3.794, -0.001, 6.226], [-6.278, -5.037, 6.227], [-0.003, 0.0, 7.163], [-5.037, -2.515, 7.17], [-2.518, -5.033, 7.066], [-5.035, -5.034, 7.17], [-2.519, -2.515, 7.066], [-2.519, 0.003, 7.061], [-2.519, -6.293, 7.916], [-5.041, -1.257, 8.095], [-2.517, -3.771, 7.915], [-5.041, -3.779, 8.099], [-5.035, -6.295, 8.097], [-2.519, -1.259, 7.915], [-6.389, -6.295, 8.904], [-1.356, -3.775, 8.909], [-3.686, -1.257, 8.901], [-3.686, -3.784, 8.901], [-3.683, -6.295, 8.907], [-1.356, -1.253, 8.907], [-1.71, -5.036, 9.712], [-6.746, -7.555, 9.706], [-3.326, -5.036, 9.715], [-3.33, -2.519, 9.702], [-1.716, 0.004, 9.714], [-6.744, -2.513, 9.715], [-3.779, 0.0, 10.711], [-1.27, 0.006, 10.719], [-6.318, -5.03, 10.722], [-3.76, -5.038, 10.725], [-3.764, -2.518, 10.711], [-1.274, -2.508, 10.724], [-3.68, -4.8, 13.727], [-1.143, -0.263, 13.717], [-3.674, -1.778, 13.719], [-6.17, -3.286, 13.705], [-6.17, -6.306, 13.695], [-4.441, -0.258, 15.886], [-4.444, -3.277, 15.888], [-1.92, -4.795, 15.869], [-4.448, -6.306, 15.889], [-1.924, -1.776, 15.874], [-3.663, -4.794, 18.267], [-6.186, -3.288, 18.263], [-3.666, -1.771, 18.268], [-1.147, -0.266, 18.264], [-6.188, -6.306, 18.261], [-1.92, -4.795, 20.573], [-4.439, -3.284, 20.574], [-1.92, -1.774, 20.573], [-4.438, -0.263, 20.577], [-4.439, -6.305, 20.573], [-3.66, -4.796, 22.887], [-6.17, -3.282, 22.883], [-3.657, -1.779, 22.888], [-1.139, -0.259, 22.883], [-6.17, -6.308, 22.883], [-4.548, -7.515, -15.15], [-4.542, -10.545, -15.148], [-7.057, -12.04, -15.137], [-9.57, -13.564, -15.141], [-7.051, -9.02, -15.129], [-6.257, -7.525, -12.946], [-6.262, -10.546, -12.964], [-6.271, -13.568, -12.98], [-8.797, -12.056, -12.974], [-3.77, -9.032, -12.988], [-8.79, -11.332, -9.839], [-8.802, -13.846, -9.846], [-6.316, -11.333, -9.829], [-6.315, -13.856, -9.832], [-3.748, -8.813, -9.833], [-6.315, -8.815, -9.834], [-8.36, -11.33, -8.831], [-8.369, -13.847, -8.837], [-6.743, -11.331, -8.82], [-6.746, -13.851, -8.823], [-3.32, -8.816, -8.824], [-6.741, -8.813, -8.823], [-8.718, -12.587, -8.021], [-6.383, -12.591, -8.016], [-6.386, -15.11, -8.018], [-3.678, -10.074, -8.015], [-8.716, -15.106, -8.021], [-6.382, -10.07, -8.014], [-5.03, -7.556, -7.199], [-5.03, -10.074, -7.2], [-5.032, -12.589, -7.207], [-7.552, -12.591, -7.031], [-5.032, -15.113, -7.21], [-7.548, -10.072, -7.024], [-5.031, -8.815, -6.278], [-5.036, -11.336, -6.277], [-7.548, -13.847, -6.182], [-5.031, -13.857, -6.284], [-7.553, -11.334, -6.178], [-7.549, -8.814, -6.173], [-3.785, -8.812, -5.336], [-8.822, -13.846, -5.341], [-6.278, -8.811, -5.337], [-6.281, -11.329, -5.337], [-6.275, -13.848, -5.341], [-3.791, -11.33, -5.338], [-6.278, -15.106, -4.449], [-6.28, -10.07, -4.449], [-6.279, -12.589, -4.45], [-8.828, -15.105, -4.45], [-8.828, -12.588, -4.449], [-3.79, -10.071, -4.449], [-7.553, -12.589, -3.561], [-7.553, -10.071, -3.561], [-5.035, -12.589, -3.561], [-5.035, -10.071, -3.561], [-5.035, -7.553, -3.561], [-2.518, -7.553, -3.561], [-7.553, -11.33, -2.67], [-7.553, -8.812, -2.67], [-5.035, -11.33, -2.67], [-5.035, -8.812, -2.67], [-7.553, -13.848, -2.67], [-5.035, -13.848, -2.67], [-6.294, -13.848, -1.78], [-6.294, -11.33, -1.78], [-8.812, -13.848, -1.78], [-8.812, -11.33, -1.78], [-3.777, -8.812, -1.78], [-6.294, -8.812, -1.78], [-6.294, -12.589, -0.89], [-6.294, -10.071, -0.89], [-8.812, -12.589, -0.89], [-3.777, -10.071, -0.89], [-3.777, -7.553, -0.89], [-6.294, -7.553, -0.89], [-5.035, -15.106, 0.0], [-5.035, -12.589, 0.0], [-7.553, -15.106, 0.0], [-7.553, -12.589, 0.0], [-7.553, -10.071, 0.0], [-5.035, -10.071, 0.0], [-5.035, -13.848, 0.89], [-5.035, -11.33, 0.89], [-7.553, -13.848, 0.89], [-7.553, -11.33, 0.89], [-7.553, -8.812, 0.89], [-5.035, -8.812, 0.89], [-6.294, -8.812, 1.78], [-8.812, -13.848, 1.78], [-3.777, -8.812, 1.78], [-6.294, -13.848, 1.78], [-6.294, -11.33, 1.78], [-3.777, -11.33, 1.78], [-8.812, -15.106, 2.67], [-8.812, -12.589, 2.67], [-6.294, -15.106, 2.67], [-6.294, -12.589, 2.67], [-6.294, -10.071, 2.67], [-3.777, -10.071, 2.67], [-5.035, -10.071, 3.561], [-7.553, -15.106, 3.561], [-7.553, -10.071, 3.561], [-5.035, -15.106, 3.561], [-5.035, -12.589, 3.561], [-7.553, -12.589, 3.561], [-7.55, -8.814, 4.457], [-5.033, -8.812, 4.446], [-7.553, -11.333, 4.456], [-7.556, -13.847, 4.454], [-5.038, -13.848, 4.441], [-5.036, -11.33, 4.444], [-6.276, -8.811, 5.339], [-3.788, -8.81, 5.338], [-6.284, -13.844, 5.337], [-6.28, -11.326, 5.339], [-3.791, -11.328, 5.338], [-8.829, -13.847, 5.337], [-3.792, -7.554, 6.226], [-6.28, -10.069, 6.229], [-6.277, -12.585, 6.229], [-3.795, -10.069, 6.226], [-6.279, -7.553, 6.228], [-8.83, -12.588, 6.228], [-2.518, -7.551, 7.064], [-7.556, -10.071, 7.066], [-5.036, -12.59, 7.171], [-7.554, -12.587, 7.066], [-5.037, -10.072, 7.171], [-5.035, -7.554, 7.172], [-5.04, -13.848, 8.094], [-7.556, -8.809, 7.915], [-5.037, -11.327, 8.1], [-7.554, -11.331, 7.916], [-7.555, -13.843, 7.916], [-5.033, -8.811, 8.097], [-8.723, -13.846, 8.903], [-3.685, -11.323, 8.906], [-6.389, -8.813, 8.902], [-6.39, -11.328, 8.906], [-6.391, -13.846, 8.906], [-3.682, -8.81, 8.909], [-3.332, -12.588, 9.71], [-8.366, -15.106, 9.708], [-6.746, -12.588, 9.716], [-6.746, -10.069, 9.712], [-3.325, -7.552, 9.713], [-8.363, -10.069, 9.717], [-6.316, -7.555, 10.715], [-3.76, -7.552, 10.721], [-8.802, -12.585, 10.718], [-6.314, -12.591, 10.727], [-6.319, -10.072, 10.723], [-3.759, -10.065, 10.726], [-6.176, -12.353, 13.72], [-3.681, -7.817, 13.724], [-6.168, -9.329, 13.708], [-8.71, -10.839, 13.716], [-8.71, -13.859, 13.714], [-6.957, -7.811, 15.868], [-6.961, -10.832, 15.874], [-4.44, -12.348, 15.888], [-6.962, -13.858, 15.879], [-4.443, -9.332, 15.889], [-6.183, -12.346, 18.264], [-8.701, -10.842, 18.269], [-6.186, -9.324, 18.262], [-3.663, -7.819, 18.267], [-8.703, -13.86, 18.269], [-4.437, -12.348, 20.578], [-6.956, -10.837, 20.572], [-4.438, -9.327, 20.575], [-6.956, -7.816, 20.572], [-6.956, -13.858, 20.571], [-6.175, -12.349, 22.884], [-8.69, -10.835, 22.887], [-6.173, -9.332, 22.883], [-3.658, -7.812, 22.886], [-8.689, -13.861, 22.888]]}, "structure_relaxed_in_r2scan": {"lattice_angstrom": [[-5.035, 0.0, 0.0], [-5.035, -15.106, 0.0], [2.627, 2.733, 40.511]], "species": ["Ti", "Ti", "Ti", "Ti", "Ti", "Ti", "Ti", "Ti", "Ti", "Ti", "H", "H", "H", "H", "H", "H", "C", "C", "C", "C", "C", "C", "C", "C", "C", "C", "C", "C", "C", "C", "C", "C", "C", "C", "C", "C", "C", "C", "C", "C", "C", "C", "C", "C", "C", "C", "C", "C", "C", "C", "C", "C", "C", "C", "C", "C", "C", "C", "C", "C", "C", "C", "C", "C", "C", "C", "C", "C", "C", "C", "C", "C", "C", "C", "C", "C", "C", "C", "C", "C", "C", "C", "C", "C", "C", "C", "C", "C", "C", "C", "C", "C", "C", "C", "C", "C", "C", "C", "C", "C", "C", "C", "C", "C", "C", "C", "C", "C", "C", "C", "C", "C", "C", "C", "C", "C", "C", "C", "C", "C", "C", "C", "C", "C", "C", "C", "C", "C", "C", "C", "C", "C", "C", "C", "C", "C", "C", "C", "C", "C", "C", "C", "C", "C", "C", "C", "C", "C", "H", "H", "H", "H", "H", "H", "Ti", "Ti", "Ti", "Ti", "Ti", "Ti", "Ti", "Ti", "Ti", "Ti", "Ti", "Ti", "Ti", "Ti", "Ti", "Ti", "Ti", "Ti", "Ti", "Ti", "Ti", "Ti", "Ti", "Ti", "Ti", "Ti", "Ti", "Ti", "Ti", "Ti", "Ti", "Ti", "Ti", "Ti", "Ti", "H", "H", "H", "H", "H", "H", "C", "C", "C", "C", "C", "C", "C", "C", "C", "C", "C", "C", "C", "C", "C", "C", "C", "C", "C", "C", "C", "C", "C", "C", "C", "C", "C", "C", "C", "C", "C", "C", "C", "C", "C", "C", "C", "C", "C", "C", "C", "C", "C", "C", "C", "C", "C", "C", "C", "C", "C", "C", "C", "C", "C", "C", "C", "C", "C", "C", "C", "C", "C", "C", "C", "C", "C", "C", "C", "C", "C", "C", "C", "C", "C", "C", "C", "C", "C", "C", "C", "C", "C", "C", "C", "C", "C", "C", "C", "C", "C", "C", "C", "C", "C", "C", "C", "C", "C", "C", "C", "C", "C", "C", "C", "C", "C", "C", "C", "C", "C", "C", "C", "C", "C", "C", "C", "C", "C", "C", "C", "C", "C", "C", "C", "C", "C", "C", "C", "C", "C", "C", "H", "H", "H", "H", "H", "H", "Ti", "Ti", "Ti", "Ti", "Ti", "Ti", "Ti", "Ti", "Ti", "Ti", "Ti", "Ti", "Ti", "Ti", "Ti", "Ti", "Ti", "Ti", "Ti", "Ti", "Ti", "Ti", "Ti", "Ti", "Ti"], "cartesian_positions_angstrom": [[-2.002, 0.038, -15.209], [-1.996, -2.993, -15.202], [-4.515, -4.483, -15.215], [-7.023, -6.009, -15.194], [-4.504, -1.465, -15.212], [-3.772, 0.038, -13.061], [-3.778, -2.985, -13.066], [-3.785, -6.008, -13.08], [-6.277, -4.495, -13.051], [-1.245, -1.475, -13.072], [-6.313, -3.771, -9.833], [-6.311, -6.296, -9.836], [-3.753, -3.774, -9.84], [-3.754, -6.299, -9.842], [-1.279, -1.261, -9.839], [-3.754, -1.262, -9.841], [-6.742, -3.775, -8.825], [-6.74, -6.296, -8.826], [-3.324, -3.776, -8.831], [-3.328, -6.296, -8.831], [-1.705, -1.26, -8.829], [-3.327, -1.26, -8.832], [-6.379, -5.033, -8.021], [-3.686, -5.034, -8.024], [-3.687, -7.554, -8.021], [-1.346, -2.516, -8.02], [-6.38, -7.555, -8.017], [-3.687, -2.519, -8.023], [-2.517, -0.002, -7.026], [-2.517, -2.517, -7.026], [-2.516, -5.033, -7.03], [-5.031, -5.039, -7.211], [-2.517, -7.555, -7.025], [-5.033, -2.517, -7.213], [-2.517, -1.258, -6.174], [-2.518, -3.777, -6.177], [-5.032, -6.296, -6.284], [-2.514, -6.292, -6.18], [-5.037, -3.777, -6.284], [-5.036, -1.26, -6.286], [-1.246, -1.258, -5.34], [-6.28, -6.293, -5.34], [-3.789, -1.259, -5.341], [-3.788, -3.776, -5.342], [-3.784, -6.293, -5.341], [-1.249, -3.776, -5.341], [-3.789, -7.552, -4.45], [-3.791, -2.518, -4.451], [-3.788, -5.034, -4.45], [-6.282, -7.553, -4.45], [-6.283, -5.033, -4.449], [-1.245, -2.518, -4.451], [-5.036, -5.036, -3.561], [-5.036, -2.518, -3.561], [-2.518, -5.036, -3.561], [-2.518, -2.518, -3.561], [-2.518, 0.0, -3.561], [0.0, 0.0, -3.561], [-5.036, -3.777, -2.67], [-5.036, -1.259, -2.67], [-2.518, -3.777, -2.67], [-2.518, -1.259, -2.67], [-5.036, -6.294, -2.67], [-2.518, -6.294, -2.67], [-3.777, -6.294, -1.78], [-3.777, -3.777, -1.78], [-6.294, -6.294, -1.78], [-6.294, -3.777, -1.78], [-1.259, -1.259, -1.78], [-3.777, -1.259, -1.78], [-3.777, -5.036, -0.89], [-3.777, -2.518, -0.89], [-6.294, -5.036, -0.89], [-1.259, -2.518, -0.89], [-1.259, 0.0, -0.89], [-3.777, 0.0, -0.89], [-2.518, -7.553, 0.0], [-2.518, -5.036, 0.0], [-5.036, -7.553, 0.0], [-5.036, -5.036, 0.0], [-5.036, -2.518, 0.0], [-2.518, -2.518, 0.0], [-2.518, -6.294, 0.89], [-2.518, -3.777, 0.89], [-5.036, -6.294, 0.89], [-5.036, -3.777, 0.89], [-5.036, -1.259, 0.89], [-2.518, -1.259, 0.89], [-3.777, -1.259, 1.78], [-6.294, -6.294, 1.78], [-1.259, -1.259, 1.78], [-3.777, -6.294, 1.78], [-3.777, -3.777, 1.78], [-1.259, -3.777, 1.78], [-6.294, -7.553, 2.67], [-6.294, -5.036, 2.67], [-3.777, -7.553, 2.67], [-3.777, -5.036, 2.67], [-3.777, -2.518, 2.67], [-1.259, -2.518, 2.67], [-2.518, -2.518, 3.561], [-5.036, -7.553, 3.561], [-5.036, -2.518, 3.561], [-2.518, -7.553, 3.561], [-2.518, -5.036, 3.561], [-5.036, -5.036, 3.561], [-5.037, -1.258, 4.44], [-2.518, -1.258, 4.451], [-5.035, -3.777, 4.444], [-5.038, -6.294, 4.448], [-2.519, -6.296, 4.46], [-2.516, -3.778, 4.456], [-3.792, -1.261, 5.338], [-1.244, -1.259, 5.339], [-3.793, -6.296, 5.34], [-3.791, -3.778, 5.339], [-1.242, -3.778, 5.34], [-6.282, -6.297, 5.341], [-1.245, 0.001, 6.23], [-3.793, -2.52, 6.229], [-3.789, -5.037, 6.228], [-1.244, -2.518, 6.229], [-3.792, -0.001, 6.23], [-6.279, -5.038, 6.229], [-0.001, 0.0, 7.177], [-5.036, -2.519, 7.179], [-2.517, -5.034, 7.064], [-5.034, -5.037, 7.177], [-2.518, -2.516, 7.06], [-2.519, 0.001, 7.063], [-2.517, -6.294, 7.914], [-5.039, -1.257, 8.101], [-2.517, -3.774, 7.913], [-5.036, -3.779, 8.104], [-5.034, -6.294, 8.105], [-2.519, -1.257, 7.912], [-6.382, -6.293, 8.909], [-1.349, -3.775, 8.911], [-3.69, -1.258, 8.909], [-3.686, -3.779, 8.909], [-3.686, -6.294, 8.91], [-1.35, -1.256, 8.911], [-1.706, -5.035, 9.719], [-6.74, -7.553, 9.716], [-3.329, -5.037, 9.721], [-3.33, -2.518, 9.715], [-1.714, 0.002, 9.715], [-6.746, -2.516, 9.715], [-3.754, -0.001, 10.73], [-1.29, 0.002, 10.727], [-6.31, -5.036, 10.727], [-3.761, -5.042, 10.73], [-3.759, -2.519, 10.725], [-1.278, -2.513, 10.724], [-3.68, -4.795, 13.845], [-1.138, -0.26, 13.833], [-3.676, -1.774, 13.84], [-6.169, -3.282, 13.828], [-6.165, -6.304, 13.826], [-4.405, -0.256, 15.984], [-4.408, -3.276, 15.988], [-1.888, -4.792, 15.966], [-4.41, -6.3, 15.992], [-1.891, -1.772, 15.97], [-3.67, -4.796, 18.356], [-6.194, -3.29, 18.351], [-3.673, -1.773, 18.356], [-1.155, -0.269, 18.352], [-6.195, -6.308, 18.351], [-1.923, -4.805, 20.641], [-4.444, -3.294, 20.641], [-1.924, -1.786, 20.638], [-4.442, -0.273, 20.645], [-4.443, -6.318, 20.64], [-3.676, -4.797, 22.929], [-6.186, -3.282, 22.928], [-3.672, -1.78, 22.93], [-1.154, -0.261, 22.926], [-6.185, -6.309, 22.927], [-4.52, -7.515, -15.224], [-4.512, -10.546, -15.218], [-7.033, -12.038, -15.2], [-9.54, -13.561, -15.212], [-7.023, -9.018, -15.196], [-6.27, -7.517, -13.047], [-6.274, -10.539, -13.056], [-6.28, -13.562, -13.07], [-8.814, -12.048, -13.064], [-3.785, -9.027, -13.082], [-8.791, -11.324, -9.838], [-8.792, -13.848, -9.835], [-6.307, -11.328, -9.839], [-6.313, -13.852, -9.836], [-3.757, -8.811, -9.839], [-6.308, -8.816, -9.837], [-8.361, -11.329, -8.83], [-8.361, -13.849, -8.827], [-6.737, -11.33, -8.83], [-6.744, -13.85, -8.828], [-3.326, -8.812, -8.83], [-6.739, -8.813, -8.828], [-8.724, -12.59, -8.024], [-6.381, -12.592, -8.022], [-6.382, -15.108, -8.021], [-3.686, -10.07, -8.019], [-8.722, -15.109, -8.023], [-6.378, -10.072, -8.019], [-5.032, -7.555, -7.209], [-5.032, -10.073, -7.21], [-5.034, -12.588, -7.212], [-7.552, -12.592, -7.031], [-5.034, -15.109, -7.214], [-7.55, -10.071, -7.025], [-5.034, -8.814, -6.284], [-5.037, -11.331, -6.284], [-7.55, -13.847, -6.177], [-5.034, -13.85, -6.286], [-7.554, -11.334, -6.179], [-7.551, -8.813, -6.176], [-3.785, -8.812, -5.34], [-8.82, -13.848, -5.342], [-6.281, -8.813, -5.34], [-6.284, -11.332, -5.34], [-6.281, -13.849, -5.341], [-3.789, -11.332, -5.34], [-6.281, -15.105, -4.45], [-6.282, -10.072, -4.449], [-6.283, -12.592, -4.449], [-8.826, -15.105, -4.451], [-8.824, -12.591, -4.45], [-3.79, -10.073, -4.45], [-7.553, -12.589, -3.561], [-7.553, -10.071, -3.561], [-5.035, -12.589, -3.561], [-5.035, -10.071, -3.561], [-5.035, -7.553, -3.561], [-2.518, -7.553, -3.561], [-7.553, -11.33, -2.67], [-7.553, -8.812, -2.67], [-5.035, -11.33, -2.67], [-5.035, -8.812, -2.67], [-7.553, -13.848, -2.67], [-5.035, -13.848, -2.67], [-6.294, -13.848, -1.78], [-6.294, -11.33, -1.78], [-8.812, -13.848, -1.78], [-8.812, -11.33, -1.78], [-3.777, -8.812, -1.78], [-6.294, -8.812, -1.78], [-6.294, -12.589, -0.89], [-6.294, -10.071, -0.89], [-8.812, -12.589, -0.89], [-3.777, -10.071, -0.89], [-3.777, -7.553, -0.89], [-6.294, -7.553, -0.89], [-5.035, -15.106, 0.0], [-5.035, -12.589, 0.0], [-7.553, -15.106, 0.0], [-7.553, -12.589, 0.0], [-7.553, -10.071, 0.0], [-5.035, -10.071, 0.0], [-5.035, -13.848, 0.89], [-5.035, -11.33, 0.89], [-7.553, -13.848, 0.89], [-7.553, -11.33, 0.89], [-7.553, -8.812, 0.89], [-5.035, -8.812, 0.89], [-6.294, -8.812, 1.78], [-8.812, -13.848, 1.78], [-3.777, -8.812, 1.78], [-6.294, -13.848, 1.78], [-6.294, -11.33, 1.78], [-3.777, -11.33, 1.78], [-8.812, -15.106, 2.67], [-8.812, -12.589, 2.67], [-6.294, -15.106, 2.67], [-6.294, -12.589, 2.67], [-6.294, -10.071, 2.67], [-3.777, -10.071, 2.67], [-5.035, -10.071, 3.561], [-7.553, -15.106, 3.561], [-7.553, -10.071, 3.561], [-5.035, -15.106, 3.561], [-5.035, -12.589, 3.561], [-7.553, -12.589, 3.561], [-7.55, -8.811, 4.459], [-5.033, -8.813, 4.448], [-7.552, -11.328, 4.455], [-7.555, -13.848, 4.45], [-5.038, -13.848, 4.44], [-5.036, -11.33, 4.443], [-6.277, -8.81, 5.341], [-3.788, -8.811, 5.339], [-6.281, -13.845, 5.339], [-6.279, -11.327, 5.341], [-3.791, -11.329, 5.338], [-8.83, -13.848, 5.338], [-3.789, -7.554, 6.228], [-6.281, -10.068, 6.231], [-6.278, -12.586, 6.23], [-3.792, -10.069, 6.227], [-6.28, -7.553, 6.232], [-8.828, -12.588, 6.229], [-2.518, -7.552, 7.063], [-7.555, -10.07, 7.063], [-5.035, -12.588, 7.178], [-7.553, -12.587, 7.062], [-5.035, -10.071, 7.178], [-5.033, -7.554, 7.178], [-5.039, -13.848, 8.102], [-7.553, -8.811, 7.913], [-5.034, -11.33, 8.105], [-7.554, -11.329, 7.914], [-7.556, -13.847, 7.913], [-5.033, -8.813, 8.105], [-8.726, -13.849, 8.91], [-3.686, -11.33, 8.912], [-6.382, -8.812, 8.908], [-6.385, -11.33, 8.909], [-6.386, -13.847, 8.91], [-3.687, -8.812, 8.911], [-3.33, -12.59, 9.718], [-8.367, -15.106, 9.719], [-6.748, -12.588, 9.715], [-6.742, -10.071, 9.717], [-3.325, -7.553, 9.717], [-8.363, -10.07, 9.719], [-6.305, -7.554, 10.723], [-3.762, -7.553, 10.722], [-8.788, -12.589, 10.729], [-6.317, -12.589, 10.724], [-6.309, -10.071, 10.726], [-3.758, -10.065, 10.729], [-6.173, -12.35, 13.834], [-3.68, -7.811, 13.844], [-6.169, -9.328, 13.829], [-8.711, -10.832, 13.839], [-8.709, -13.856, 13.841], [-6.924, -7.808, 15.966], [-6.928, -10.83, 15.97], [-4.404, -12.342, 15.984], [-6.928, -13.855, 15.975], [-4.407, -9.324, 15.988], [-6.19, -12.349, 18.352], [-8.709, -10.842, 18.355], [-6.193, -9.327, 18.351], [-3.67, -7.821, 18.355], [-8.711, -13.861, 18.356], [-4.441, -12.358, 20.646], [-6.961, -10.847, 20.635], [-4.442, -9.338, 20.643], [-6.96, -7.826, 20.639], [-6.961, -13.871, 20.634], [-6.192, -12.35, 22.924], [-8.705, -10.835, 22.931], [-6.188, -9.332, 22.925], [-3.674, -7.814, 22.931], [-8.705, -13.863, 22.93]]}}], "notes_on_the_results": {"notes": ["at hole barriers under 0.59 eV the Fermi level is inside r²SCAN's own valence band, whose holes may hold the barrier up"]}, "run_times": ["structure search with the learned potential PET-MAD, 2 runs (179 to 218 atoms): 1,389 to 2,034 s each on 16 vCPUs (AMD EPYC).", "r²SCAN relaxation in our DFT code, 2 runs (179 to 218 atoms): 300 to 440 s each on 16 vCPUs (AMD EPYC, Intel Xeon).", "r²SCAN single point in our DFT code (218 atoms): 599 s on 16 vCPUs (AMD EPYC).", "relaxation with the learned potential PET-MAD (358 atoms): 79 s on 16 vCPUs (Intel Xeon).", "r²SCAN relaxation in our DFT code (358 atoms): 2,540 s on 16 vCPUs (Intel Xeon).", "r²SCAN single point in our DFT code (358 atoms): 912 s on 16 vCPUs (Intel Xeon)."]}